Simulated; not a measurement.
{"formula": "BiHgInS4", "space_group": "Imma", "property": "band gap", "method": {"name": "HSE06, without phonons or spin–orbit coupling, but for the values that name the coupling", "program": "dft", "known_error": "In our tests on 150 semiconductors to which it gave 1 to 4 eV, HSE06 missed the measured gap by 0.3 eV on average, and was up to about 1 eV too narrow in ionic ones."}, "notes": ["HSE06's band edges were sought on its k-mesh, at points where the ground state's bands lie at or near their edges, and where its own levels pointed to a narrower gap. So a place that symmetry doesn't fix is usually taken from those bands, and is only rough.", "The change that spin–orbit coupling makes to the gap is from HSE06 made self-consistent with it.", "Coordinates of k are in the reciprocal axes of the conventional cell."], "structure": {"cell": {"a": 7.873, "b": 7.889, "c": 11.245}, "sites": [["Bi", "4c", 0.25, 0.25, 0.25], ["Hg", "4e", 0, 0.25, 0.6228], ["In", "4a", 0, 0, 0], ["S", "8h", 0, 0.0018, 0.2328], ["S", "8i", 0.2263, 0.25, 0.0014]], "relaxed_in": "r²SCAN+rVV10", "starting_structure": "a calculated one from the Alexandria database"}, "values": {"band_gap_eV": 1.01, "gap_type": "indirect", "valence_top_at": "near k = (0.24, 0.66, 0)", "conduction_bottom_at": "near k = (0, 0, 0.07)", "least_direct_gap_eV": 1.69, "least_direct_gap_at": "near k = (0, 0, 0.07)", "band_gap_with_spin_orbit_eV": 0.97, "least_direct_gap_with_spin_orbit_eV": 1.66}, "ground_state": {"method": "r²SCAN+rVV10", "program": "dft", "energy_above_hull_meV_per_atom": 52, "band_gap_eV": 0.58, "band_gap_with_spin_orbit_eV": 0.54, "magnetic_order": "none"}, "run_times": {"this_property": ["HSE06 single point with band energies, 2 runs (14 atoms): 28 s (16 k-points, bands at 2 k-points) and 39 s (48 k-points, bands at 5 k-points) on 16 vCPUs (Intel Xeon).", "HSE06+SOC single point with band energies (14 atoms, 16 k-points, bands at 2 k-points): 2.4 min on 32 vCPUs (Intel Xeon).", "Together these used 95 vCPU-minutes."]}}